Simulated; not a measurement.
{"material": "amorphous Ge₃₂Sb₁₅Te₅₃", "nominal_atomic_percent": {"Ge": 32.0, "Sb": 15.0, "Te": 53.0}, "how_its_cells_were_made": "A learned potential (a NEP) cooled 6 melts of about 100 atoms (starting temperature 1200 K) at 0.7 to 2.1 K/ps, under 0.3 GPa, and another, PET-MAD, annealed them. VASP, in r²SCAN+rVV10 without spin, then relaxed each glass's atoms and volume at 0 K. The melts were cooled under a load, which was chosen to bring six trial glasses near their measured densities. So fast a quench leaves more disorder than a real glass has, and the composition may really crystallise or unmix.", "cell": "Number 6 of 6. One cell's values scatter about the glass's.", "atoms_in_the_cell": {"Ge": 32, "Sb": 16, "Te": 54}, "structure": {"method": "A learned potential's quench, last relaxed in r²SCAN+rVV10 by our DFT code.", "cubic_cell_side_angstrom": 14.881, "positions_angstrom": {"Ge": [[1.16, 10.93, 1.57], [9.1, 4.12, 7.7], [0.72, 3.71, 12.87], [1.26, 7.84, 8.74], [7.52, 1.35, 14.02], [10.57, 12.64, 11.1], [8.07, 11.23, 6.13], [4.7, 3.67, 6.73], [9.96, 7.84, 9.86], [8.94, 7.97, 7.31], [7.8, 6.19, 4.05], [14.42, 9.21, 7.43], [14.48, 6.87, 1.85], [2.27, 8.58, 4.69], [8.21, 3.0, 10.65], [3.09, 3.86, 8.89], [6.37, 6.28, 14.53], [6.75, 14.59, 4.54], [6.78, 5.13, 10.53], [4.03, 2.34, 12.32], [6.88, 2.51, 1.46], [1.0, 4.97, 5.85], [1.35, 14.35, 14.15], [14.37, 2.56, 2.01], [5.92, 13.02, 1.14], [14.5, 11.05, 11.89], [10.54, 7.07, 0.87], [4.93, 8.93, 11.45], [10.93, 4.26, 3.23], [4.29, 9.34, 0.35], [13.32, 6.85, 10.82], [4.06, 10.19, 7.16]], "Sb": [[9.94, 9.58, 3.39], [8.16, 1.78, 5.76], [11.95, 11.5, 2.43], [11.54, 14.65, 3.95], [14.17, 1.07, 4.28], [4.17, 11.98, 12.56], [12.3, 1.92, 7.82], [10.9, 12.2, 13.74], [11.77, 5.94, 13.62], [4.05, 5.73, 2.74], [7.35, 12.89, 8.18], [1.12, 11.26, 4.64], [11.46, 1.33, 13.18], [2.61, 13.62, 3.73], [13.89, 14.31, 10.39], [3.51, 0.19, 7.7]], "Te": [[2.58, 2.03, 5.76], [10.6, 14.77, 6.63], [5.16, 11.53, 9.25], [8.84, 5.19, 1.67], [0.61, 8.48, 11.2], [5.99, 7.79, 2.05], [14.44, 0.15, 7.62], [9.09, 3.35, 13.17], [3.94, 7.26, 13.52], [4.97, 3.94, 0.18], [14.73, 7.58, 5.28], [9.11, 14.18, 14.79], [2.3, 1.69, 10.22], [8.47, 11.4, 10.36], [2.13, 8.03, 1.99], [10.45, 10.16, 6.45], [13.27, 12.01, 4.93], [11.56, 8.45, 12.28], [7.32, 7.58, 11.42], [14.6, 6.07, 14.07], [9.27, 9.26, 0.45], [12.5, 7.43, 8.29], [3.9, 7.96, 8.86], [6.38, 3.82, 4.22], [5.24, 0.59, 2.54], [13.39, 2.8, 11.66], [6.8, 5.53, 7.91], [9.98, 5.81, 5.8], [0.74, 5.2, 8.81], [8.24, 12.52, 3.77], [10.56, 0.32, 10.52], [13.61, 9.85, 0.87], [1.35, 2.09, 0.17], [13.23, 13.74, 13.54], [4.16, 14.3, 14.27], [9.58, 1.8, 3.21], [5.93, 1.68, 8.18], [4.96, 13.21, 5.85], [12.69, 11.77, 9.74], [3.65, 6.32, 5.55], [0.9, 4.61, 2.88], [1.4, 12.73, 10.68], [2.01, 10.59, 13.91], [4.19, 4.86, 11.15], [6.73, 8.97, 6.03], [6.29, 10.76, 13.92], [0.46, 13.62, 1.73], [13.12, 3.41, 5.51], [6.34, 1.02, 11.61], [4.09, 11.45, 2.53], [10.29, 5.12, 9.95], [11.78, 7.37, 3.16], [12.14, 3.25, 0.85], [1.68, 11.74, 7.4]]}}, "density": {"method": "The volume that VASP's r²SCAN+rVV10 gave after the learned potential's quench.", "known_error": "It was about 4% under the measured density in 32 chalcogenide glasses and films.", "g_per_cm3": 5.63}, "thermal_conductivity": {"method": "Calculated by the harmonic theory of Allen and Feldman, in r²SCAN+rVV10 without spin, by our plane-wave PAW DFT code. That relaxed the cell's atoms again at its volume, to 0.003 eV/Å, and found its force constants by perturbation theory, at 300 eV and Γ. They were interpolated to 4×4×4 wavevectors. The long-ranged forces of the Born charges are left out in this cell, where the filled and empty levels at that k-point, which may be a defect's, lie within 0.5 eV, and the levels there are smeared by 0.05 eV. A mode's diffusivity sums its couplings to the others by the heat flux, and we gave that sum's delta function a Gaussian's standard deviation of 0.29 meV, which is four spacings of the lower half of the modes. The modes have Bose–Einstein statistics, and the structure is frozen at every temperature. Anharmonicity, the long free paths of sound waves, any electrons' heat and a film's interfaces are left out.", "known_error": "It usually reads low, and it failed its check on changes. For about 35 chalcogenide glasses and films at room temperature, it gave a median of about 0.75 of the measured value, and 0.6 to 1.15 for eight in ten. Most bulk selenides read about 0.7, as did Ge₂Sb₂Te₅, the best-measured film, while one laboratory's films and two Te-rich glasses mostly read high. It followed the changes among bulk Ge–Ga–Se glasses, but among like tellurides it did worse than assuming none. Other temperatures are unchecked, and many such glasses soften or crystallise below 600 K.", "at_300_k_w_per_m_k": 0.165, "along_x_y_and_z_at_300_k_w_per_m_k": [0.164, 0.161, 0.169], "by_temperature_w_per_m_k": {"100 K": 0.153, "150 K": 0.16, "200 K": 0.163, "250 K": 0.164, "300 K": 0.165, "400 K": 0.165, "500 K": 0.166, "600 K": 0.166}}, "notes_on_the_results": {"remarks": ["4 of the 6 melts showed Bragg peaks at first, and ended amorphous only when cooled again, faster."]}, "run_times": ["r²SCAN+rVV10 relaxation, perturbation theory and Allen–Feldman sums in our DFT code (102 atoms): 2,962 s on 16 vCPUs (AMD EPYC)."]}